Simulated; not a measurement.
{"material": "amorphous Ni₅₉Zr₃₄Cu₇", "family": "amorphous metals", "design": {"base": "Ni", "second": "Cu", "second_percent": 7, "third": "Zr", "third_percent": 34, "fourth": null, "fourth_percent": 0}, "nominal_atomic_percent": {"Cu": 7.0, "Ni": 59.0, "Zr": 34.0}, "method": "One cell of this glass, which learned potentials quenched from the melt and DFT then relaxed. One cell's values scatter about the glass's. So fast a quench leaves more disorder than a real glass has, and the composition may really crystallise or unmix. VASP then calculated the cells in r²SCAN at one k-point, without spin. A cell counts as relaxed if no force is over 0.15 eV/Å. For the moduli, our DFT code relaxed the atoms of this cell further, to a tolerance of 0.01 eV/Å, in r²SCAN at one k-point, at VASP's volume and with spin treated as in VASP. No atom moved by more than 0.04 Å. Our DFT code then relaxed the atoms again under each of six strains, at ±1%. A cell gives no moduli if an atom then moves by over 0.15 Å. One k-point is coarse for a metal, so a finer mesh could move the moduli either way. The moduli are Voigt's averages, an upper bound. Neighbours are counted within the mean of their solid-angle shells, and their means are over the atoms. The mean bond length is over all those pairs. The check against measurements used each kind of bond's median instead, and not this mean. The formation energy is from the elements' crystals and molecules, whose runs had their own cutoff and k-meshes, with no correction.", "check_against_measurements": {"summary": "Against measurements on amorphous metals, this method's mean error, and its root-mean-square error in a change, were: density 3% high and 9% (31 cases); Young's modulus 9% low and 17% (58 cases, and 2 with no value). Over amorphous materials of all sorts, they were 1% high and 2% for 50 bond lengths, and 1% high and 13% for 53 coordination numbers. No formation energy or thermal conductivity was compared. Magnetisations were compared almost only for alloys rich in Fe, Co and Ni. The spins start parallel, so a dilute alloy can keep a moment here and really be no ferromagnet, as Co₄₅Y₅₅ did, with 0.12 T. Moduli for which DFT relaxed the atoms under strain, as here, weren't compared with measurements. In those that were, a learned potential proposed how the atoms shift, which relaxes them less fully, and so gives stiffer values. So this record's method is probably further below measured moduli, on average, than that comparison shows.", "properties": {"density": {"bar": "missed, with an error in a change of 9%, against a bar of 5.5% and 80% for predicting no change", "least_change_taken_as_resolved": "10%"}, "Young's modulus": {"bar": "unchecked", "least_change_taken_as_resolved": "22%"}}}, "atoms_in_the_cell": {"Cu": 8, "Ni": 59, "Zr": 34}, "density_g_per_cm3": 8.053, "youngs_modulus_gpa": 96.105, "mean_coordination": 11.881, "mean_bond_length_angstrom": 2.757, "formation_energy_ev_per_atom": -0.308, "bulk_modulus_gpa": 158.951, "shear_modulus_gpa": 34.342, "failures": [], "structure_from_the_learned_potential": {"cubic_cell_side_angstrom": 11.382, "positions_angstrom": {"Cu": [[6.781, 1.688, 9.882], [8.889, 8.417, 4.321], [4.691, 0.062, 7.485], [8.228, 3.999, 1.82], [6.443, 8.216, 7.356], [4.344, 3.867, 7.336], [8.099, 10.301, 0.073], [7.585, 10.504, 3.052]], "Ni": [[0.295, 5.13, 5.478], [4.975, 1.589, 0.335], [4.432, 7.378, 3.968], [4.549, 8.167, 1.748], [5.925, 2.756, 2.758], [0.1, 8.157, 10.885], [1.61, 2.487, 2.041], [3.34, 10.274, 1.19], [10.822, 6.823, 9.049], [4.784, 5.911, 11.267], [2.905, 6.392, 1.363], [11.129, 1.451, 6.451], [0.533, 6.917, 1.734], [7.231, 9.034, 9.437], [9.491, 0.181, 2.05], [11.193, 3.882, 3.127], [2.548, 4.505, 5.938], [1.511, 3.009, 10.635], [3.227, 11.222, 4.761], [5.803, 10.461, 1.446], [4.617, 9.056, 8.666], [1.046, 9.097, 1.38], [1.507, 10.201, 10.821], [6.918, 9.592, 5.288], [10.69, 10.712, 0.15], [2.421, 7.014, 5.649], [7.968, 4.757, 3.953], [10.907, 4.099, 9.924], [0.904, 4.626, 1.114], [8.148, 6.614, 2.113], [7.349, 5.651, 11.188], [6.103, 5.723, 7.207], [7.934, 4.194, 7.058], [8.435, 3.384, 10.866], [3.921, 1.991, 5.964], [4.522, 5.54, 5.314], [6.167, 3.664, 0.438], [1.708, 9.305, 5.803], [5.873, 7.013, 9.421], [11.274, 8.948, 3.752], [9.146, 0.824, 10.356], [8.157, 1.848, 3.643], [10.37, 4.927, 7.617], [3.422, 4.457, 9.55], [3.833, 3.528, 3.819], [0.683, 11.149, 4.776], [6.642, 8.299, 3.016], [9.62, 0.26, 7.83], [8.953, 7.747, 10.829], [2.565, 0.949, 0.114], [8.721, 8.895, 6.864], [10.681, 1.564, 3.602], [6.122, 2.102, 7.495], [11.272, 10.244, 7.089], [8.141, 1.616, 6.248], [9.156, 5.97, 5.848], [3.05, 10.87, 9.268], [4.937, 9.874, 3.564], [1.204, 6.082, 7.533]], "Zr": [[9.924, 5.629, 0.292], [4.28, 9.1, 6.014], [7.395, 1.341, 1.169], [1.572, 2.374, 4.65], [1.566, 8.758, 8.49], [2.484, 8.838, 3.372], [3.352, 8.242, 10.909], [6.876, 6.844, 5.07], [10.986, 7.749, 6.213], [6.01, 0.554, 4.898], [3.782, 6.465, 7.9], [6.16, 3.579, 5.281], [0.826, 0.011, 2.197], [10.241, 6.185, 3.508], [9.717, 8.86, 1.731], [2.079, 0.307, 6.964], [10.545, 2.423, 0.779], [3.506, 3.746, 0.796], [9.854, 9.52, 9.287], [6.126, 4.283, 9.329], [5.657, 5.477, 2.38], [8.365, 6.491, 8.507], [5.363, 10.792, 10.459], [2.12, 5.406, 3.506], [6.604, 8.036, 0.394], [0.439, 0.786, 9.572], [1.203, 3.48, 7.865], [7.285, 10.99, 7.792], [3.927, 1.018, 2.605], [1.471, 5.859, 10.347], [9.191, 2.673, 8.542], [9.756, 3.362, 5.29], [9.484, 11.016, 4.987], [3.778, 1.975, 9.283]]}}, "structure_relaxed_by_dft": {"cubic_cell_side_angstrom": 11.34, "positions_angstrom": {"Cu": [[6.7, 1.678, 9.83], [8.887, 8.329, 4.346], [4.684, 0.05, 7.408], [8.071, 3.953, 1.725], [6.515, 8.168, 7.326], [4.307, 3.829, 7.316], [8.103, 10.246, 0.14], [7.59, 10.47, 3.032]], "Ni": [[0.294, 5.163, 5.505], [4.855, 1.433, 0.373], [4.356, 7.282, 3.842], [4.531, 8.281, 1.731], [5.829, 2.713, 2.708], [0.149, 8.063, 10.913], [1.448, 2.56, 2.113], [3.354, 10.349, 1.008], [10.799, 6.838, 9.04], [4.691, 5.843, 11.109], [2.961, 6.416, 1.4], [11.088, 1.443, 6.422], [0.619, 6.995, 1.826], [7.31, 9.013, 9.436], [9.448, 0.244, 2.045], [10.469, 3.689, 2.756], [2.519, 4.492, 5.939], [1.47, 3.052, 10.54], [3.339, 11.155, 4.857], [5.796, 10.498, 1.449], [4.618, 9.008, 8.597], [1.117, 9.148, 1.347], [1.423, 10.1, 10.663], [6.962, 9.565, 5.311], [10.666, 10.762, 0.181], [2.392, 7.003, 5.696], [8.053, 4.664, 3.875], [10.784, 4.1, 9.826], [0.87, 4.703, 1.284], [8.129, 6.599, 2.091], [7.279, 5.602, 11.176], [6.137, 5.719, 7.148], [7.893, 4.17, 7.005], [8.361, 3.398, 10.739], [3.896, 2.01, 5.91], [4.494, 5.532, 5.308], [6.024, 3.564, 0.323], [1.746, 9.282, 5.808], [5.893, 7.048, 9.402], [11.297, 8.832, 3.76], [9.037, 0.771, 10.259], [8.173, 1.97, 3.564], [10.331, 4.93, 7.588], [3.406, 4.411, 9.532], [3.784, 3.54, 3.805], [0.746, 11.105, 4.775], [6.65, 8.291, 3.0], [9.618, 0.226, 7.797], [8.948, 7.685, 10.879], [2.331, 1.008, 0.176], [8.77, 8.889, 6.907], [10.603, 1.493, 3.736], [6.093, 2.084, 7.429], [11.255, 10.18, 7.049], [8.132, 1.609, 6.178], [9.072, 6.014, 5.832], [3.081, 10.831, 9.294], [4.991, 9.842, 3.604], [1.226, 6.047, 7.603]], "Zr": [[9.88, 5.541, 0.393], [4.337, 8.994, 5.969], [7.352, 1.377, 1.12], [1.532, 2.412, 4.63], [1.609, 8.711, 8.439], [2.532, 8.925, 3.371], [3.379, 8.174, 10.855], [6.819, 6.773, 4.939], [10.966, 7.713, 6.233], [6.038, 0.569, 4.821], [3.822, 6.411, 7.905], [6.141, 3.576, 5.204], [0.769, 0.047, 2.249], [10.272, 6.146, 3.502], [9.727, 8.838, 1.78], [2.097, 0.333, 6.948], [10.556, 2.337, 0.558], [3.421, 3.679, 0.864], [9.889, 9.49, 9.325], [6.135, 4.267, 9.232], [5.605, 5.441, 2.295], [8.385, 6.433, 8.559], [5.432, 10.679, 10.377], [2.158, 5.472, 3.545], [6.577, 7.981, 0.439], [0.437, 0.785, 9.456], [1.249, 3.46, 7.855], [7.302, 10.991, 7.766], [3.817, 1.007, 2.668], [1.449, 5.788, 10.375], [9.124, 2.618, 8.48], [9.765, 3.404, 5.339], [9.478, 10.916, 5.024], [3.802, 1.948, 9.321]]}}, "run_times": ["melt and quench on the learned potential PET-MAD-S 1.6, 6 runs (96 to 101 atoms): 3,954 to 4,822 s each on 4 vCPUs (Intel Xeon).", "tight r²SCAN relaxation in our DFT code, 6 runs (96 to 101 atoms): 31 to 85 s each on 16 vCPUs (AMD EPYC, Intel Xeon).", "r²SCAN relaxations in our DFT code at a strain of each sign, 31 runs (96 to 101 atoms): 53 to 242 s each on 16 vCPUs (AMD EPYC, Intel Xeon)."]}